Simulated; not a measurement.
{"formula": "ZrOS", "space_group": "P2_13", "property": "self-trapping of a carrier as a small polaron", "of": {"carrier": "hole"}, "method": {"name": "r²SCAN supercell at one k-point, searched from several distortions in PBEsol, with the carrier's self-interaction avoided by taking its energy from an orbital of the distorted, neutral cell and its forces from a run with a twentieth of it, and corrected for the cell's size", "program": "VASP 6.6.1, with our DFT code for the permittivities, and pydefect 0.10.1 for the correction", "known_error": "In 34 cases in oxides and halides, of which only three were free holes, it agreed with measurement on whether a carrier traps itself."}, "notes": ["A starting distortion around a single atom was calculated for S and O, and for no other element.", "The remaining notes are on the crystal's structure and ground state.", "The gap in r²SCAN is typically 20 to 30% too narrow, by our tests."], "structure": {"cell": {"a": 5.723}, "sites": [["Zr", "4a", 0.3213, 0.3213, 0.3213], ["O", "4a", 0.905, 0.905, 0.905], ["S", "4a", 0.5821, 0.5821, 0.5821]], "relaxed_in": "r²SCAN", "starting_structure": "a measured one from the Crystallography Open Database"}, "values": {"trapping_energy_eV": 0.0}, "ground_state": {"method": "r²SCAN", "program": "our DFT code", "energy_above_hull_meV_per_atom": 0, "magnetic_order": "none"}, "notes_on_the_results": {"notes": ["The supercell has 48 atoms, and its images lie 9.9 Å apart. In that cell, at one mean-value k-point, away from Γ, VASP relaxed three starting distortions with PBEsol, and then with r²SCAN the lowest that stayed localised and the likeliest that didn't. In r²SCAN, at that k-point, the undistorted cell's highest filled orbital is 72% on S, 19% on O and 9% on Zr, counting only what lies within spheres about the atoms.", "No self-trapped hole was found. Held on a pair of S that were 3.57 Å apart, it costs 0.26 eV more than a free hole at the valence-band top, and is on the verge of spreading out. So the trapping energy is given as 0. A large polaron, wider than the cell, isn't ruled out.", "The remaining notes are on the crystal's structure and ground state.", "An estimate puts this formula's other structure higher. It rests on a stored DFT result in our DFT code's r²SCAN+rVV10, shifted by a fit to the scale of our DFT code's r²SCAN. Only the shift depends on a structure that a learned potential relaxed."]}, "run_times": {"this_property": ["Our DFT code, r²SCAN single point (12 atoms, 54 k-points): 7 s on 4 vCPUs (AMD EPYC).", "Our DFT code, r²SCAN DFPT Γ-point phonons, permittivity and Born charges with their ground state (12 atoms, 54 k-points, further k-points of its own for the field's response): 15 s on 16 vCPUs (AMD EPYC).", "pydefect, finite-size charge corrections, 4 runs: 2 s each on 4 vCPUs (Intel Xeon), summing to 8 s."]}}